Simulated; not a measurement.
{"formula": "MnTi4Se8", "space_group": "F-43m", "property": "Bader charges", "method": {"name": "r²SCAN, with Bader's analysis of the density", "program": "our DFT code", "known_error": "In our tests on over 100 crystals, our DFT code's and VASP's mean charges of an element differed by 0.01 e in the median, and by about 0.3 e at most, in perchlorates, where our DFT code's match a calculation with all the electrons."}, "notes": ["Sites are numbered by element in the order of the structure's list, and are given only where an element's atoms differ by 0.05 e or more.", "A Bader charge is not an oxidation state: in a salt it's usually smaller, and in an alloy it also counts how the atoms share the space.", "Our own script averages the atoms' charges, and gives any maximum of the density on a bond between two like atoms of a non-metal or metalloid to those atoms.", "Electrons between the atoms, as in an electride, count as an atom's unless the density has a maximum there.", "The remaining notes are on the crystal's structure and ground state.", "Without a U, r²SCAN can turn an insulating sulfide or selenide with moments into a metal, as r²SCAN did GaV₄S₈ in our tests, though most such metals had no gap in HSE06 either.", "r²SCAN can give a metal moments that are too large, or that the real one lacks, and can choose the wrong order."], "caution": "The crystal's structure or ground state is in some doubt; see the notes after the results.", "structure": {"cell": {"a": 10.575}, "sites": [["Mn", "4a", 0, 0, 0], ["Ti", "16e", 0.3844, 0.3844, 0.3844], ["Se", "16e", 0.1346, 0.1346, 0.1346], ["Se", "16e", 0.6233, 0.6233, 0.6233]], "relaxed_in": "r²SCAN", "starting_structure": "a calculated one from the Alexandria database"}, "values": {"mean_charges_e": {"Mn": 1.15, "Ti": 1.68, "Se": -0.99}, "charges_of_unlike_sites_e": {"Se1": -1.03, "Se2": -0.94}, "mean_basin_volumes_Å3": {"Mn": 14.7, "Ti": 10.1, "Se": 30.1}}, "ground_state": {"method": "r²SCAN", "program": "our DFT code", "energy_above_hull_meV_per_atom": 31, "magnetic_order": "ferromagnetic"}, "notes_on_the_results": {"notes": ["The remaining notes are on the crystal's structure and ground state.", "The crystal lies 31 meV per atom above another structure of this formula, one built by analogy with a form of FeTi₄Se₈, in space group C2/m.", "A distortion to a lower symmetry strains the crystal by up to 0.4% and shifts atoms by up to 0.05 Å, which is averaged out in the structure that is given."]}, "run_times": {"this_property": ["Our DFT code, r²SCAN single point with Bader charges (13 atoms, 7×7×7 k-mesh, spin-polarised): 1.8 min on 16 vCPUs (Intel Xeon)."]}}